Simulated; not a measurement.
{"film": "amorphous In–Ga oxide (In:Ga = 1:1)", "defect": "one added H", "method": "Plane-wave PAW DFT in VASP 6.6.1, with the potentials In_d, Ga_d_GW, Zn, O and H, at 450 eV, in a periodic amorphous cell of about 72 metal atoms, made self-consistent at the one k-point (¼, ¼, ¼). Each run begins with a rough one in PBEsol, which in a charged cell gives a BRMIX warning, as it starts from neutral atoms. Every run is a single point at a structure that r²SCAN relaxed in our DFT code, in a cell that a learned potential had quenched. A defect's structure is a minimum from a search about one site. It needn't be the lowest there, nor its charge the stable one. The cell has one defect for about 100 O, and a uniform background cancels any charge. Its O are matched to the perfect film's by the least movement, which also names any vacant site, and a distance from the defect is from the nearest of that site and its H. r²SCAN and LAK are meta-GGAs, and HSE06 is a screened hybrid. A quadrupole coupling, as NMR sees it, is C_Q = eQV_zz/h, where V_zz is the largest principal value in size of the electric field gradient at the nucleus, with the atoms at rest and no spin. η is that tensor's asymmetry, from 0 to 1, and near 1 the sign of C_Q means little. Q is 2.85783 for ²H, −25.58 for ¹⁷O, 772 for ¹¹⁵In, 107 for ⁷¹Ga and 122 for ⁶⁷Zn, in mb (Pyykkö, Mol. Phys. 116, 1328, 2018), the last good to 8%. The cores are frozen, so their polarisation is left out. The atoms described are any H, any hydroxyl's O, the nearest metal to any H on metal and, where electrons are trapped, the nearby metal or pair of metals whose spheres gain most s electrons in r²SCAN. Beside an H, those must also match the metals that hold the electrons in our DFT code. If that leaves no O or no metal, the most changed one is added, which is that within 4 Å whose 1s level the defect moves most, up or down. In, Ga and Zn count as bonded to O within 2.65, 2.35 and 2.5 Å, and to H within 2.45, 2.2 and 2.25, and H to O within 1.3.", "film's_making": "The film is modelled by 8 cubic, periodic and stoichiometric cells of 180 atoms, with no surface and no hydrogen of their own. A learned potential cooled each from a melt, at 10 K/ps from 1,900 to 700 K, at no pressure. r²SCAN relaxed the cells to zero pressure, though a cube keeps a shear stress of about 1 GPa, and aged them: it put a vacancy (neutral, and +2) or a proton at each O, or a hydride beside each metal atom, relaxed, undid that and relaxed again, and kept any form that was over 0.04 eV lower with no O–O or metal–metal bond. A wider search can still find lower ones. A sputtered or ALD film isn't made so, and its structure may differ.", "known_errors": "Against PySCF's r²SCAN with all electrons in 11 small molecules, the gradients at In, Ga and Zn were on average 10 to 12% too small with the usual potentials, and 2 to 4% with semicore ones, which free the next s and p shells. With either they were about 4% too small at O, and 3% too large at H. In four cells of amorphous InGaZnO₄, semicore potentials raised In's by 10%, Ga's by 9% and Zn's by 4%. No value here is corrected for that. In five defects' cells with the usual potentials, a cutoff of 600 eV or four k-points moved an element's in r²SCAN by under 1% on average. No larger cell was tried, and no second code has repeated a film.", "lab_check": "Against seven measured couplings of Zn, Ga and O in crystalline oxides and hydroxides, r²SCAN's median miss was 20%, which misses our bar of 15%, LAK's 20% and HSE06's 18%. r²SCAN's were 20 to 26% too small at three Ga, 43% at the one Zn, and up to 17% too large at three O. With semicore potentials, which we tried afterwards, its median miss was 18%. We found none at In or H, or in a film.", "series": "Quadrupole couplings: added H atoms in amorphous In–Ga oxide (In:Ga = 1:1)", "cell": {"name": "cell 3, site 133", "atoms_with_no_defect": "In36 Ga36 O108", "side_Å": 13.2, "film's_density_g/cm³": 6.02}, "charge": "+1", "hydrogen_is": "a hydroxyl", "atoms_within_4_Å_of_the_defect_or_described_below,_by_their_numbers_in_this_cell,_xyz_in_Å": "H 180: 0.00 0.00 0.00; O 155: 0.27 0.14 -0.93; O 175: 0.60 0.24 1.67; Ga 71: 2.07 0.89 0.78; In 17: 0.19 2.13 -1.69; In 22: 0.74 -1.50 -2.19; O 116: 1.74 2.48 -0.13; Ga 38: -0.10 1.61 2.66; O 89: 3.12 0.00 -0.42; O 133: -0.07 -2.77 1.67; O 144: -0.83 -2.84 -1.36; O 82: -1.91 2.27 -1.50; Ga 61: -2.45 -2.15 -0.75; O 151: -3.00 -0.52 -1.50; O 141: -2.55 -2.12 1.11; O 152: 2.10 -2.72 -0.88; O 157: -0.76 -0.65 -3.48; In 26: 1.13 -1.81 2.99; Ga 43: 3.32 -1.76 0.16; O 135: -0.24 3.31 1.82; O 92: 2.96 -1.63 1.97; O 154: -1.67 1.04 3.43", "nuclei": [{"nucleus": "²H of atom 180", "is": "a hydroxyl's H", "neighbours_(and_how_many_O_each_metal_has)": "nearest O at 0.982 and 1.79 Å; its O has In at 2.13 Å (6 O), In at 2.13 Å (5 O)", "C_Q_MHz": {"r²SCAN": 0.238, "LAK": 0.237, "HSE06": 0.239}, "η": {"r²SCAN": 0.07, "LAK": 0.07, "HSE06": 0.07}}, {"nucleus": "¹⁷O of atom 155", "is": "a hydroxyl's O", "neighbours_(and_how_many_O_each_metal_has)": "In at 2.13 Å (6 O), In at 2.13 Å (5 O); H at 0.982 Å", "from_the_defect_Å": 0.98, "in_the_perfect_film": "Ga at 1.93 Å (5 O), In at 2.02 Å (5 O), In at 2.13 Å (6 O)", "moved_from_there_Å": 0.61, "in_the_perfect_film_in_r²SCAN": {"C_Q_MHz": 5.62, "η": 0.35}, "C_Q_MHz": {"r²SCAN": 6.82, "LAK": 6.67, "HSE06": 6.95}, "η": {"r²SCAN": 0.71, "LAK": 0.8, "HSE06": 0.68}}, {"nucleus": "¹¹⁵In of atom 17", "is": "the most changed metal within 4 Å", "neighbours": "O at 2.03, 2.12, 2.13, 2.23 and 2.29 Å; nearest metal Ga at 3.09 Å", "from_the_defect_Å": 2.73, "in_the_perfect_film": "O at 2.02, 2.02, 2.10, 2.21 and 2.49 Å; nearest metal Ga at 3.12 Å", "moved_from_there_Å": 0.43, "in_the_perfect_film_in_r²SCAN": {"C_Q_MHz": 309, "η": 0.47}, "C_Q_MHz": {"r²SCAN": -154, "LAK": -153, "HSE06": -164}, "η": {"r²SCAN": 0.61, "LAK": 0.6, "HSE06": 0.6}}], "other_atoms_within_4_Å": {"columns": "the atom (and its neighbours), its distance from the defect in Å, C_Q in MHz in the perfect film in r²SCAN, the same here in r²SCAN, LAK and HSE06, and η here in r²SCAN", "rows": ["O 175 (InGa2) 1.79 6.41 4.23 4.00 4.39 0.46", "Ga 71 (4 O, was 5 O) 2.38 13.4 -15.2 -15.2 -15.8 0.11", "In 22 (6 O) 2.76 -98 -59 -58 -62 0.83", "O 116 (InGa2, was Ga3) 3.03 4.91 3.23 3.11 3.37 0.58", "Ga 38 (4 O) 3.12 -9.4 7.4 7.3 7.6 0.61", "O 89 (InGa2) 3.15 4.84 5.55 5.20 5.76 0.22", "O 133 (In2Ga) 3.23 5.63 5.20 4.80 5.43 0.12", "O 144 (In3Ga) 3.25 3.53 3.38 3.21 3.50 0.75", "O 82 (In2Ga2) 3.32 -2.29 -3.30 -3.14 -3.44 0.36", "Ga 61 (4 O) 3.34 -3.5 -3.9 -4.0 -4.1 0.91", "O 151 (InGa2) 3.39 6.41 6.55 6.11 6.80 0.20", "O 141 (Ga3) 3.50 5.93 5.94 5.59 6.11 0.22", "O 152 (In3Ga) 3.55 -2.16 -2.44 -2.31 -2.54 0.45", "O 157 (In2Ga, was In3Ga) 3.62 -3.45 4.89 4.57 5.12 0.77", "In 26 (6 O) 3.68 209 255 255 270 0.82", "Ga 43 (4 O) 3.76 6.6 8.1 8.2 8.5 0.44", "O 135 (InGa2) 3.79 4.76 4.23 3.95 4.44 0.89", "O 92 (In2Ga) 3.91 4.60 4.93 4.57 5.16 0.49", "O 154 (InGa2) 3.95 4.08 3.97 3.70 4.11 0.34"]}, "run_times": ["r²SCAN ground state, with core levels and field gradients, in VASP, 2 runs (180 to 181 atoms): 465 to 501 s each on 16 vCPUs (AMD EPYC, Intel Xeon).", "LAK ground state, with core levels and field gradients, in VASP (181 atoms): 761 s on 16 vCPUs (Intel Xeon).", "HSE06 ground state, with core levels and field gradients, in VASP (181 atoms): 4,273 s on 16 vCPUs (Intel Xeon)."]}